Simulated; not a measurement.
{"formula": "Na3ZnH5", "space_group": "I4/mcm", "property": "effective masses", "method": {"name": "r²SCAN without spin–orbit coupling or phonons, as the bare bands' conductivity masses, averaged over each edge's carriers at 300 K", "program": "The DFT code and BoltzTraP2 26.3.1", "known_error": "In our tests against HSE06 with spin–orbit coupling, r²SCAN's mean masses were 8% off for the electrons of 12 semiconductors and 13% off for the holes of nine, which were mostly too light."}, "notes": ["A carrier's mass is the harmonic mean over directions.", "The distance to the next band is the least at one k-point, among the states within 0.1 eV of the edge.", "Coordinates of k are in the reciprocal axes of the conventional cell.", "The remaining notes are on the crystal's structure and ground state.", "The gap in r²SCAN is typically 20 to 30% too narrow, by our tests."], "values": {"electron_mass_mₑ": 0.87, "electron_masses_by_direction_mₑ": {"in the ab plane": 1.2, "along c": 0.57}, "electron_density_of_states_mass_mₑ": 2.6, "effective_density_of_conduction_states_at_300_K_per_cm3": 1.1e+20, "conduction_bottom_at": "near k = (0.2, 0, 0)", "distance_to_the_next_conduction_band_eV": 0.0, "hole_mass_mₑ": 1.3, "hole_masses_by_direction_mₑ": {"in the ab plane": 1.3, "along c": 1.4}, "hole_density_of_states_mass_mₑ": 1.2, "effective_density_of_valence_states_at_300_K_per_cm3": 3.4e+19, "valence_top_at": "zone-boundary point k = (0, 0, 1)", "distance_to_the_next_valence_band_eV": 0.53}, "structure": {"cell": {"a": 6.613, "c": 10.088}, "sites": [["Na", "4a", 0, 0, 0.25], ["Na", "8h", 0.1811, 0.6811, 0], ["Zn", "4b", 0, 0.5, 0.25], ["H", "4c", 0, 0, 0], ["H", "16l", 0.1375, 0.6375, 0.3473]], "relaxed_in": "r²SCAN", "starting_structure": "a calculated one from the Alexandria database"}, "ground_state": {"method": "r²SCAN", "program": "dft", "energy_above_hull_meV_per_atom": 8, "magnetic_order": "none"}, "run_times": {"this_property": ["r²SCAN single point with band energies, 2 runs (18 atoms, 75 k-points): 6 s (bands at 30 k-points) and 6 s (bands at 21 k-points) on 4 vCPUs (AMD EPYC).", "r²SCAN single point with band energies, 4 runs (18 atoms, 75 k-points): from 5 s (bands at 256 k-points) to 6 s (bands at 320 k-points) on 16 vCPUs (AMD EPYC), summing to 23 s.", "BoltzTraP2, band interpolation and Boltzmann transport (18 atoms, 6 bands, 457 irreducible k-points): 11 s on 4 vCPUs (Intel Xeon).", "Together these used 7.7 vCPU-minutes."]}}